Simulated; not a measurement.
{"formula": "CaYAgTe2Se", "space_group": "Cmcm", "property": "refractive index and optical absorption", "method": {"name": "r²SCAN+rVV10 by independent particles, moved to HSE06's gap, without excitons, local fields, phonons or spin–orbit coupling", "program": "dft", "known_error": "In our tests on 54 crystals with direct gaps over 1.2 eV, it missed the refractive index measured below the gap by 3% on average, while Abbe numbers were about a quarter too high, and absorption near the edge was often only half the measured."}, "notes": ["If p, d or f levels of Te form a band edge, spin–orbit coupling mixes them, which can brighten a weak or forbidden transition, though not one that parity forbids, and can shrink the spread between polarisations.", "The onsets share the error of HSE06's gap. In our tests on 80 compounds of Cu or Ag, HSE06 missed the measured gap by 0.35 eV on average, and was usually too narrow.", "The remaining notes are on the crystal's structure and ground state.", "r²SCAN+rVV10 puts Cu's and Ag's filled d levels too high, so such a compound's gap is typically 0.6 to 1.1 eV too narrow, and can close.", "With spin–orbit coupling a gap in r²SCAN+rVV10 is usually too narrow, so it needn't be nearer the real one than the gap without."], "caution": "Some of these results are doubtful; see the notes after them.", "structure": {"cell": {"a": 4.286, "b": 14.223, "c": 10.714}, "sites": [["Ag", "4c", 0, 0.4799, 0.25], ["Ca", "4c", 0, 0.7391, 0.25], ["Y", "4a", 0, 0, 0], ["Te", "8f", 0, 0.3504, 0.0591], ["Se", "4c", 0, 0.0901, 0.25]], "relaxed_in": "r²SCAN+rVV10", "starting_structure": "a calculated one from the Open Quantum Materials Database"}, "values": {"refractive_index_at_long_wavelengths": 2.88, "electronic_permittivity": 8.3, "refractive_index_at_589_nm": 3.37, "refractive_index_at_589_nm_by_polarisation": {"along a": 3.45, "along b": 3.53, "along c": 3.14}, "birefringence_at_long_wavelengths": 0.139, "birefringence_at_589_nm": 0.39, "abbe_number": null, "onset_of_direct_absorption_at_1_per_μm_eV": 1.99, "onset_above_band_gap_eV": 0.51, "onset_of_direct_absorption_at_10_per_μm_eV": 2.77, "direct_absorption_at_589_nm_per_μm": 2.6, "efficiency_of_an_ideal_solar_cell_0.5_μm_thick_by_direct_absorption_percent": 16.5}, "ground_state": {"method": "r²SCAN+rVV10", "program": "dft", "energy_above_hull_meV_per_atom": 60, "magnetic_order": "none"}, "notes_on_the_results": {"notes": ["Every transition is moved up by 0.39 eV, which makes the least direct gap 1.79 eV, as in HSE06. The band gap in HSE06 is 1.49 eV, and without phonons nothing is absorbed between the two.", "The transition across r²SCAN+rVV10's least direct gap, at Γ, is weak: its Kane energy 2|p|²/m is 0.01 eV, as a mean over polarisations (0.00 along a, 0.00 along b and 0.04 along c). The first transition at that point whose mean Kane energy is 1 eV or more lies 0.24 eV higher.", "Some polarisation reaches 1 per μm at 1.94 eV, and at 2.38 eV all of them do, a spread of 0.44 eV. By axis, it is first reached at 1.94 eV along a, 2.03 eV along b and 2.38 eV along c.", "Up to 9 eV, the mean ε₂, smoothed by 0.1 eV, has a peak of 13 at 4.5 eV.", "Light of 589 nm lies above the direct gap, so the index there is the real part of a complex one, which we haven't tested and which can change fast with the wavelength. The mean index rises by 0.2535 from 656 to 486 nm, for an Abbe number of 9.4, which doesn't count, since the crystal absorbs at or near those wavelengths.", "Sunlight (AM1.5G) offers 29.5 mA/cm² above the band gap of 1.49 eV, of which a film 500 nm thick on a mirror, with no reflection at its front, absorbs 15.3 by direct transitions. With only the radiative loss of a perfect absorber with that gap, a film's efficiency would be 16.5%. With so indirect a gap a real film also absorbs with a phonon's help, as silicon does, and could be far more efficient.", "Spin–orbit coupling, which is left out, narrows the least direct gap by 0.17 eV, and may move the onsets by as much. The absorption at 589 nm could then be much stronger."]}, "run_times": {"this_property": ["HSE06 single point with band energies (12 atoms, 81 k-points, bands at 4 k-points): 46 s on 16 vCPUs (AMD EPYC).", "r²SCAN+rVV10 single point with independent-particle optics (12 atoms, 81 k-points, 167 bands, k·p interpolation between the k-points): 91 s on 4 vCPUs (AMD EPYC).", "r²SCAN+rVV10 single point with independent-particle optics (12 atoms, 81 k-points, 1 k-point for the optics, 39 empty bands): 37 s on 4 vCPUs (AMD EPYC).", "Together these used 21 vCPU-minutes."]}}